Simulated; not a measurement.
{"formula": "GeTe2", "space_group": "I-42d", "property": "surface energy and band edges", "of": {"face": "(0 0 1)", "terminations": ["half a plane of Ge, with 2 Te at 1.34 Å beneath it as cut", "half a plane of Ge, with 2 Te at 1.34 Å beneath it as cut"]}, "method": {"name": "r²SCAN+rVV10 on a slab, with HSE06 for the band edges that are marked so", "program": "dft", "known_error": "In our tests on ten faces, ionisation energies were on average 0.4 eV off in HSE06 and 0.8 in r²SCAN, and up to 1.1 and 1.7 too low (MgO), and seven faces' affinities 0.3 and 0.4 eV off on average, and up to 0.9 and 1.2; the surface energy is untested."}, "notes": ["The cut leaves half of one plane on each side, and a face that ends in a whole plane can have very different values.", "The cut breaks 5.3 Ge–Te (2.60 Å) bonds per nm², for the two new faces together.", "The slab's two sides end in the same planes, but their atoms may lie differently, so its energy and stress are their means, and any pair of numbers has one for each.", "The slab is bare and stoichiometric. A learned potential (PET-OMat) chose its cut and starting positions, from which r²SCAN+rVV10 relaxed it, with its middle held. A reconstruction may have been missed.", "The remaining notes are on the crystal's structure and ground state.", "With spin–orbit coupling a gap in r²SCAN+rVV10 is usually too narrow, so it needn't be nearer the real one than the gap without."], "caution": "Some of these results are doubtful; see the notes after them.", "values": {"mean_surface_energy_J_per_m2": 0.37, "ionisation_energy_eV": [5.27, 5.27], "electron_affinity_eV": [4.87, 4.88], "ionisation_energy_hse06_eV": [5.47, 5.48], "electron_affinity_hse06_eV": [4.68, 4.69], "mean_tensile_surface_stress_averaged_over_directions_N_per_m": 0.5, "outer_atoms_move_out_from_slab_middle_A": [{"Ge": -1.19}, {"Ge": -1.19}]}, "structure": {"cell": {"a": 6.147, "c": 10.747}, "sites": [["Ge", "4a", 0, 0, 0], ["Te", "8d", 0.2611, 0.25, 0.125]], "relaxed_in": "r²SCAN+rVV10", "starting_structure": "a calculated one from the Alexandria database", "slab": {"atoms": 48, "thickness_A": 21.5, "surface_cell": {"a": 8.69, "b": 8.69, "gamma": 90.0}}}, "ground_state": {"method": "r²SCAN+rVV10", "program": "dft", "energy_above_hull_meV_per_atom": 25, "magnetic_order": "none"}, "notes_on_the_results": {"notes": ["Relaxing forms new Te–Te bonds of 2.74 Å.", "It moves Ge atoms by up to 2.1 Å, so the values are of a face that has rearranged, and may no longer end as it was cut.", "The values leave out spin–orbit coupling, which takes the crystal's gap from 0.40 to 0.23 eV, and can move both band edges.", "Another cut of this face gives 0.43 J/m², as the mean of its two sides.", "The remaining notes are on the crystal's structure and ground state.", "In r²SCAN+rVV10, a gap as narrow as this crystal's is often half the real one, or less."]}, "run_times": {"this_property": ["The learned potential PET-OMat, first guess at the structure, which DFT may not use (6 atoms): 10 s on 4 vCPUs (AMD EPYC).", "The learned potential PET-OMat, screening and relaxations of candidate slabs, 3 runs (at most 128 atoms): from 54 s (1 face) to 5.8 min (13 faces) on 16 vCPUs, summing to 8.2 min.", "r²SCAN+rVV10 single point, 24 runs: from 16 s (30 atoms, 6 k-points, cell with vacuum) to 3.1 min (48 atoms, 40 k-points, cell with vacuum) on 16 vCPUs (AMD EPYC), summing to 22 min.", "r²SCAN+rVV10 single point, 7 runs: from 21 s (12 atoms, 112 k-points) to 2.7 min (30 atoms, 15 k-points, cell with vacuum) on 4 vCPUs, summing to 6.6 min.", "r²SCAN+rVV10 single point (36 atoms, 15 k-points, cell with vacuum): 4 s on one H100 GPU.", "r²SCAN+rVV10 relaxation in a fixed cell, 11 runs (cell with vacuum): from 45 s (18 atoms, 16 k-points, 8 steps) to 1.9 min (48 atoms, 8 k-points, 8 steps) on 16 vCPUs (AMD EPYC), summing to 15 min.", "r²SCAN+rVV10 relaxation in a fixed cell (30 atoms, 12 k-points, cell with vacuum, 7 steps): 2.2 min on 4 vCPUs (AMD EPYC).", "r²SCAN+rVV10 single point with band energies, 6 runs (cell with vacuum): from 50 s (24 atoms, 25 k-points, bands at 20 k-points) to 2.5 min (48 atoms, 16 k-points, bands at 20 k-points) on 16 vCPUs (AMD EPYC), summing to 11 min.", "r²SCAN+rVV10 single point with band energies, 2 runs (6 atoms, bands at 1 k-point): 13 s (75 k-points) and 16 s (5×5×5 k-mesh) on 4 vCPUs (AMD EPYC).", "HSE06 single point with band energies (6 atoms, 75 k-points, bands at 3 k-points): 19 s on 16 vCPUs (AMD EPYC).", "HSE06 single point, 5 runs (cell with vacuum): from 12 min (18 atoms, 9 k-points) to 46 min (30 atoms, 6 k-points) on 16 vCPUs (AMD EPYC), summing to 2.6 h.", "HSE06 single point, unfinished (36 atoms, 6 k-points, cell with vacuum): 5.0 h on 16 vCPUs (AMD EPYC).", "Together these used 137 vCPU-hours and 4 s of an H100.", "These runs were for 6 cuts of its faces together."]}}